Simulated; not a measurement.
{"formula": "GaAlO3", "space_group": "C2/m", "property": "point defect", "of": {"defect": "Cl on O's site", "site": ["O", "4i", 0.1651, 0, 0.6174]}, "method": {"name": "HSE06 supercell at one k-point, with the atoms relaxed from where r²SCAN left them after a search in PBEsol, and corrected for its size, with r²SCAN's changes of energy in a larger supercell of 190 atoms", "program": "VASP 6.6.1, with our DFT code for the band gap and the permittivities, and pydefect 0.10.1 for the correction", "known_error": "Twenty donors' levels were 0.13 eV from measured ones on average, but the eight deeper than 0.1 eV were 0.3 off and the worst 1.2; those tests had no larger supercell and no relaxation in the hybrid."}, "notes": ["Only the nearest neighbours are listed, so longer bonds may be left out. An element's sites are numbered in the order in which the structure lists them.", "The remaining notes are on the crystal's structure and ground state.", "The gap in r²SCAN is typically 20 to 30% too narrow, by our tests."], "caution": "Some of these results are doubtful; see the notes after them.", "values": {"host_band_gap_eV": 5.19, "stable_charges": [1, 0], "further_charges_may_be_stable": true, "transition_levels": [{"charges": "+1/0", "above_valence_band_eV": null, "below_conduction_band_eV": null}]}, "structure": {"cell": {"a": 12.003, "b": 2.954, "c": 5.724, "beta": 104.26}, "sites": [["Ga", "4i", 0.0915, 0, 0.2969], ["Al", "4i", 0.3399, 0, 0.1816], ["O", "4i", 0.1651, 0, 0.6174], ["O", "4i", 0.1751, 0, 0.0611], ["O", "4i", 0.4988, 0, 0.2409]], "relaxed_in": "r²SCAN", "starting_structure": "an ordered model of a disordered alloy, made by putting other elements into a structure from the Materials Project or the Crystallography Open Database and relaxing it with the learned potential PET-OMat"}, "ground_state": {"method": "r²SCAN", "program": "our DFT code", "energy_above_hull_meV_per_atom": 2, "magnetic_order": "none"}, "notes_on_the_results": {"notes": ["Charges from +1 to −1 were calculated, in a supercell of 100 atoms whose images lie 10.3 Å apart. There, at one mean-value k-point, away from Γ, VASP relaxed 35 defect structures with PBEsol, and then, with r²SCAN, the best at each charge that the defect held. A relaxation stops, often at its first step in the second functional, once it is predicted to gain under 4 meV more in the first or 8 meV in the second, and that gain is counted. One that runs out of steps may have up to 50 meV left. The size correction (after Kumagai and Oba) uses a static permittivity of 8.4 to 11.1 by axis. Each of three sites of O had its own search through the charges. The numbers here are for the site O1, on which the defect costs least in r²SCAN, to within 0.05 eV, at a charge of 0.", "VASP then relaxed the perfect cell and three of the defect's structures in HSE06, on the same lattice. The perfect cell's atoms moved by up to 0.01 Å, which gained 0.04 eV, and the defect's structures were given the same moves beforehand. The valence-band top is the perfect cell's highest level, moved by r²SCAN's step from its k-point to the true top. The gap of 5.19 eV is HSE06's by our DFT code on r²SCAN's structure, plus the 0.05 eV by which relaxing widened it at the cell's k-point.", "With r²SCAN, VASP also relaxed the states that are stable or nearly so in a larger supercell, of 190 atoms whose images lie 13.1 Å apart, and corrected them likewise. That changed their energies by −0.02 eV at +1 and −0.04 eV at 0. HSE06 wasn't run in that cell, and its energies at those charges are given the same changes.", "As the Fermi level rises through the gap, the defect's charge goes from +1 to 0. (+1/0) isn't settled: at a charge of 0, the study in r²SCAN, with self-interaction taken out, traps its electron, and the hybrid binds it less than that study does, and by under 0.6 eV if at all, starting from a structure from that study. It isn't known whether the defect can turn negative.", "Counting from the valence-band top, the study from r²SCAN's energies, in HSE06's gap of 5.14 eV on r²SCAN's structure, has (+1/0) at 4.81 eV. That study's energy at a charge of 0 isn't plain r²SCAN's, whose self-interaction tends to spread a carrier. The trapped electron's energy is taken from its orbital, as calculated in the same structure without that carrier. Not all of that study's levels are settled.", "At a charge of +1, it has 1 Ga at 2.31 Å, 2 Al at 2.33 Å and 1 O at 2.79 Å, where O had 1 Ga at 1.82 Å, 2 Al at 1.88 Å and 1 O at 2.52 Å, and lies 0.4 Å off the site.", "At a charge of −1 it can rearrange, but the best such structure that was found misses being stable by 0.19 eV where it comes nearest: it has 2 Al at 2.30 Å and 1 Ga at 2.76 Å, where O had 1 Ga at 1.82 Å and 2 Al at 1.88 Å, and lies 0.4 Å off the site, and one Ga atom has moved 1.2 Å away from the defect's site.", "The defect's own relaxation in HSE06 gained 0.03 eV at +1 and 0.02 eV at −1. With self-interaction taken out, the study in r²SCAN traps an electron 0.32 eV from the conduction-band bottom, at a charge of 0. Methods can differ by half an eV or more on such a carrier, even on one structure.", "At a charge of −1 the extra electrons spread widely from each of the search's usual starting structures that settled in PBEsol, whose conduction band lies too low. So four distorted starting structures were relaxed again at a k-point where that band lies 0.82 eV higher. The lowest structure that kept those electrons localised was relaxed in r²SCAN at the usual k-point, and kept them there too.", "The levels on the other sites are only for information, and are from r²SCAN's energies in the first supercell, counted from HSE06's valence-band top. On O2 it costs 0.78 eV more in mid-gap, and has (+1/0) at 4.95 eV. On O3 it costs 0.95 eV more in mid-gap, and has (+1/0) at 4.45 eV.", "These further numbers aren't settled. A state at a charge of 0 isn't counted, since a carrier is bound less than in r²SCAN with its self-interaction taken out. If it is counted, then by HSE06's own states, at +1, 0 and −1, (+1/0) lies 0.28 eV inside the conduction band.", "No starting structure put a second electron into the first one's distortion, so a state with two may lie lower than any here, which would deepen its level or add one.", "HSE06 often makes so wide a gap too narrow, by a few tenths of an eV or, in the widest, by over 2 eV, so levels may lie further from one edge or both than is given, and one just inside the true gap may be missed."]}, "run_times": {"this_property": ["Our DFT code, r²SCAN single point (10 atoms, 96 k-points): 6 s on 4 vCPUs (AMD EPYC).", "Our DFT code, HSE06 single point with band energies (10 atoms, 80 k-points, bands at 3 k-points): 32 s on 16 vCPUs (AMD EPYC).", "Our DFT code, r²SCAN single point with band energies (10 atoms, 200 k-points, bands at 4 k-points): 9 s on 4 vCPUs (AMD EPYC).", "Our DFT code, r²SCAN DFPT Γ-point phonons, permittivity and Born charges with their ground state (10 atoms, 96 k-points, further k-points of its own for the field's response): 14 s on 16 vCPUs (AMD EPYC).", "pydefect, finite-size charge corrections, 49 runs: 1 to 4 s each on 4 vCPUs, summing to 1.9 min.", "Its runs, timed or not, include those on the perfect crystal, and the semilocal search for the defect's structures."]}}